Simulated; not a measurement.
{"series": "Co on Ge's site in different crystals", "what_changes": "the host, in order of its band gap", "about": "These values are gathered from the members' own records, and the series may have further members that aren't given here. A pair of members is compared in the methods that have both. The methods disagree on it if two put it in opposite orders, each by more than any stated margin, and it's otherwise too close to tell if one is within that margin. Signs are counted likewise. A percentage is null where the mean size is within the margin. Agreement between methods doesn't show that they're right.", "quantities": [{"quantity": "the donor level, at which it stops being positive, in eV below the conduction-band bottom", "methods_and_checks": ["Each member is one guest atom in a supercell at one k-point, corrected for the cell's size, and usually by a larger cell in r²SCAN, which in narrow gaps has four. With VASP its structures were searched for in PBEsol and relaxed in r²SCAN, with rVV10 where that is named. The hybrids HSE06 and DD-RSH-CAM, in our DFT code, start mainly from those and from each other's, and r²SCAN's levels are set against HSE06's band edges, so the three aren't independent. Spin–orbit coupling is left out. Where an element has several sites, members may be on different ones. A value that isn't settled is left out, and the members' own records have further doubts. On 104 measured levels r²SCAN was 14% of the gap off on average, which passed our mark. It missed on 3d metals on a site and in Ge. On 105 measured levels HSE06 was 13% of the gap off on average, which passed our mark. It missed on 3d metals on a site, on interstitials and in Ge. On 98 measured levels DD-RSH-CAM was 16% of the gap off on average, which passed our mark. It missed on 3d metals on a site, on interstitials, in Ge, on single acceptors, on interstitial hydrogen and on 3d metals. The tests of the method as it's run here weren't blind: the calculation, and our rules for which values count, were refined after results on those cases had been seen, though nothing was fitted to them. In earlier blind tests against measurement, all three passed our mark on hydrogen and missed it on single donors, and r²SCAN passed it on 3d metals and missed it on single acceptors. A level in the gap is never negative, so the tally of signs says nothing here."], "members": [{"member": "Ge (Fd-3m)", "note": "None is counted, though there may be one, in each method."}, {"member": "GeTe (R3m)", "note": "None was found in each method."}, {"member": "GeSi3 (P-4m2)", "note": "None was found in HSE06 and DD-RSH-CAM.", "r²SCAN": 0.71}, {"member": "GeSi (F-43m)", "note": "None was found in HSE06 and DD-RSH-CAM.", "r²SCAN": 1.03}, {"member": "Ge4Se3S (P-1)", "note": "None was found in HSE06. None is counted, though there may be one, in r²SCAN+rVV10. It isn't settled in DD-RSH-CAM."}, {"member": "Ge4SeS3 (P-1)", "note": "None was found in each method."}, {"member": "GeSe2 (I-42d)", "note": "None is counted, though there may be one, in HSE06. It isn't settled in DD-RSH-CAM.", "r²SCAN+rVV10": 2.15}, {"member": "GeO2 (P3_121)", "note": "It is (+3/0) in HSE06 and DD-RSH-CAM.", "r²SCAN": 4.28, "HSE06": 4.23, "DD-RSH-CAM": 4.96}]}, {"quantity": "the acceptor level, at which it turns negative, in eV above the valence-band top", "methods_and_checks": ["Each member is one guest atom in a supercell at one k-point, corrected for the cell's size, and usually by a larger cell in r²SCAN, which in narrow gaps has four. With VASP its structures were searched for in PBEsol and relaxed in r²SCAN, with rVV10 where that is named. The hybrids HSE06 and DD-RSH-CAM, in our DFT code, start mainly from those and from each other's, and r²SCAN's levels are set against HSE06's band edges, so the three aren't independent. Spin–orbit coupling is left out. Where an element has several sites, members may be on different ones. A value that isn't settled is left out, and the members' own records have further doubts. On 104 measured levels r²SCAN was 14% of the gap off on average, which passed our mark. It missed on 3d metals on a site and in Ge. On 105 measured levels HSE06 was 13% of the gap off on average, which passed our mark. It missed on 3d metals on a site, on interstitials and in Ge. On 98 measured levels DD-RSH-CAM was 16% of the gap off on average, which passed our mark. It missed on 3d metals on a site, on interstitials, in Ge, on single acceptors, on interstitial hydrogen and on 3d metals. The tests of the method as it's run here weren't blind: the calculation, and our rules for which values count, were refined after results on those cases had been seen, though nothing was fitted to them. In earlier blind tests against measurement, all three passed our mark on hydrogen and missed it on single donors, and r²SCAN passed it on 3d metals and missed it on single acceptors. A level in the gap is never negative, so the tally of signs says nothing here."], "members": [{"member": "Ge (Fd-3m)", "note": "A spread carrier makes it less sure in DD-RSH-CAM.", "r²SCAN": 0.22, "HSE06": 0.09, "DD-RSH-CAM": 0.06}, {"member": "GeTe (R3m)", "note": "None was found in DD-RSH-CAM.", "r²SCAN+rVV10": 0.08, "HSE06": 0.21}, {"member": "GeSi3 (P-4m2)"}, {"member": "GeSi (F-43m)"}, {"member": "Ge4Se3S (P-1)", "note": "It isn't settled in DD-RSH-CAM.", "r²SCAN+rVV10": 0.64, "HSE06": 0.97}, {"member": "Ge4SeS3 (P-1)", "note": "It is (0/−2) in DD-RSH-CAM.", "r²SCAN+rVV10": 0.7, "HSE06": 0.95, "DD-RSH-CAM": 1.47}, {"member": "GeSe2 (I-42d)", "note": "It isn't settled in DD-RSH-CAM.", "r²SCAN+rVV10": 0.81}, {"member": "GeO2 (P3_121)", "r²SCAN": 3.37, "HSE06": 2.76, "DD-RSH-CAM": 3.49}]}, {"quantity": "formation energy from the elements at 0 K, with the Fermi level in mid-gap, in eV", "methods_and_checks": ["The guest comes from its element at 0 K, and any atom that it replaces returns to its own, so no compound limits their chemical potentials. The Fermi level is in the middle of HSE06's gap, and each method has its own lowest charge there. The elements have r²SCAN's structures and magnetic orders in each method, but for weak moments and moves worth under 0.05 eV, and any change that r²SCAN found in a larger supercell is added in each. Unless it's noted otherwise, the r²SCAN and rev-vdW-DF2 values are VASP's, shifted by our DFT code's difference from it on single points in r²SCAN. The HSE06 value comes from the same code and supercells as its levels, with no dispersion forces. The rev-vdW-DF2 value comes from single points in VASP on r²SCAN's structures and spins, at each charge within 0.5 eV of the lowest in r²SCAN. HSE06's and rev-vdW-DF2's formation energies haven't been checked against measurements."], "members": [{"member": "Ge (Fd-3m)", "note": "The charge in mid-gap is −1 in r²SCAN, −1 in HSE06, 0 in rev-vdW-DF2. HSE06's value rests on elemental Co, and a hybrid is poorly suited to a magnetic metal.", "r²SCAN": 1.38, "HSE06": 1.22, "rev-vdW-DF2": 1.12}, {"member": "GeTe (R3m)", "note": "The charge in mid-gap is −1 in r²SCAN+rVV10, −1 in HSE06, −2 in rev-vdW-DF2. HSE06's value rests on elemental Co, and a hybrid is poorly suited to a magnetic metal.", "r²SCAN+rVV10": 0.41, "HSE06": -0.43, "rev-vdW-DF2": 1.02}, {"member": "GeSi3 (P-4m2)", "note": "HSE06's value rests on elemental Co, and a hybrid is poorly suited to a magnetic metal.", "r²SCAN": 1.83, "HSE06": 1.94, "rev-vdW-DF2": 1.39}, {"member": "GeSi (F-43m)", "note": "The charge in mid-gap is −1 in r²SCAN, −1 in HSE06, 0 in rev-vdW-DF2. HSE06's value rests on elemental Co, and a hybrid is poorly suited to a magnetic metal.", "r²SCAN": 1.69, "HSE06": 1.68, "rev-vdW-DF2": 1.27}, {"member": "Ge4Se3S (P-1)", "note": "The charge in mid-gap is −1 in r²SCAN+rVV10, 0 in HSE06, −1 in rev-vdW-DF2. HSE06's value rests on elemental Co, and a hybrid is poorly suited to a magnetic metal.", "r²SCAN+rVV10": 0.54, "HSE06": -0.41, "rev-vdW-DF2": 1.26}, {"member": "Ge4SeS3 (P-1)", "note": "The charge in mid-gap is −1 in r²SCAN+rVV10, 0 in HSE06, −1 in rev-vdW-DF2. HSE06's value rests on elemental Co, and a hybrid is poorly suited to a magnetic metal.", "r²SCAN+rVV10": 0.42, "rev-vdW-DF2": 1.18}, {"member": "GeSe2 (I-42d)", "note": "The charge in mid-gap is −1 in r²SCAN+rVV10, −2 in HSE06, 0 in rev-vdW-DF2. HSE06's value rests on elemental Co, and a hybrid is poorly suited to a magnetic metal.", "r²SCAN+rVV10": 0.98, "HSE06": 0.5, "rev-vdW-DF2": 1.23}, {"member": "GeO2 (P3_121)", "note": "The charge in mid-gap is 0 in r²SCAN, −1 in HSE06, 0 in rev-vdW-DF2. HSE06's value rests on elemental Co, and a hybrid is poorly suited to a magnetic metal.", "r²SCAN": 3.31, "HSE06": 3.34, "rev-vdW-DF2": 3.58}]}]}